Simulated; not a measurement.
{"formula": "C11H14Cl2N2Sn", "space_group": "P-1", "property": "spin–orbit splittings at the band edges", "method": {"name": "r²SCAN with spin–orbit coupling", "program": "dft", "known_error": "In our tests on 11 semiconductors with no atom heavier than tellurium, r²SCAN's split-off energies were typically 5% under the measured ones (in Carrier and Wei, arXiv:cond-mat/0403409), while its gaps are usually too narrow, and its spin splittings have had only one test against measurement (Sakano et al., arXiv:1205.3005)."}, "notes": ["The bands, and so the gap, were made self-consistent with spin–orbit coupling, with no atom moved.", "The crystal has an inversion, which with time reversal keeps every level twofold, so no band's spins are split.", "Coordinates of k are in the reciprocal axes of the conventional cell.", "The remaining notes are on the crystal's structure and ground state.", "In a crystal of molecules, the gap in r²SCAN+rVV10 was typically 35 to 45% narrower than by G₀W₀ in our tests."], "structure": {"cell": {"a": 6.989, "b": 9.461, "c": 10.536, "alpha": 73.21, "beta": 89.84, "gamma": 77.73}, "sites": [["N", "2i", 0.0821, 0.377, 0.3246], ["N", "2i", 0.1761, 0.728, 0.8033], ["H", "2i", 0.0396, 0.1142, 0.8753], ["H", "2i", 0.0319, 0.3678, 0.9258], ["H", "2i", 0.1066, 0.3646, 0.4241], ["H", "2i", 0.1707, 0.4475, 0.2759], ["H", "2i", 0.2796, 0.2612, 0.9433], ["H", "2i", 0.2452, 0.6133, 0.4687], ["H", "2i", 0.2216, 0.4249, 1.0005], ["H", "2i", 0.2652, 0.7591, 0.5396], ["H", "2i", 0.3704, 0.9425, 0.947], ["H", "2i", 0.2949, 0.8412, 0.233], ["H", "2i", 0.4465, 0.697, 0.8938], ["H", "2i", 0.4295, 0.1815, 0.3925], ["H", "2i", 0.4767, 0.6148, 0.5391], ["H", "2i", 0.4713, 0.068, 0.652], ["Sn", "2i", 0.2426, 0.51, 0.7349], ["C", "2i", 0.007, 0.1824, 0.2346], ["C", "2i", 0.0778, 1.0052, 0.8569], ["C", "2i", 0.0631, 0.04, 0.2093], ["C", "2i", 0.1425, 0.2321, 0.3012], ["C", "2i", 0.1861, 0.3738, 0.9257], ["C", "2i", 0.2594, 0.9116, 0.8955], ["C", "2i", 0.3037, 0.7731, 0.8662], ["C", "2i", 0.2534, 0.9506, 0.2513], ["C", "2i", 0.3187, 0.6396, 0.5473], ["C", "2i", 0.3269, 0.1421, 0.3413], ["C", "2i", 0.3826, 0.0013, 0.3162], ["Cl", "2i", 0.1834, 0.3011, 0.6366], ["Cl", "2i", 0.3861, 0.5661, 0.1752]], "relaxed_in": "r²SCAN+rVV10", "starting_structure": "a measured one from the Crystallography Open Database"}, "values": {"r²SCAN_gap_without_the_coupling_eV": 2.83, "r²SCAN_gap_with_the_coupling_eV": 2.83, "valence_top_at": "near k = (0.33, 0.37, 0.23)", "conduction_bottom_at": "zone-boundary point k = (0, 0.5, 0)", "valence_spin_splitting_meV": 0, "valence_spin_splitting_coefficient_α_eV_Å": 0, "conduction_spin_splitting_meV": 0, "conduction_spin_splitting_coefficient_α_eV_Å": 0}, "ground_state": {"method": "r²SCAN+rVV10", "program": "dft", "energy_above_hull_meV_per_atom": 163, "magnetic_order": "none"}, "notes_on_the_results": {"notes": ["Without the coupling, neither edge is a threefold level that lies clear of the other bands, so no split-off energy is given.", "The remaining notes are on the crystal's structure and ground state.", "Its volume ends 6% smaller than in the measured structure from which it began. The calculation leaves out thermal and zero-point expansion."]}, "run_times": {"this_property": ["r²SCAN single point, 2 runs (60 atoms): 14 s (18 k-points) and 31 s (60 k-points) on 16 vCPUs (Intel Xeon).", "r²SCAN single point with band energies, 3 runs (60 atoms, 18 k-points): from 16 s (bands at 17 k-points) to 24 s (bands at 42 k-points) on 16 vCPUs, summing to 57 s.", "r²SCAN+SOC single point with band energies (60 atoms, 18 k-points, with a search for the band edges over many further k-points): 20 s on 16 vCPUs (AMD EPYC).", "Together these used 33 vCPU-minutes."]}}